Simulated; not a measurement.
{"formula": "Mg3AuBi", "space_group": "P2_1/m", "property": "plasma frequency and Fermi velocity", "method": {"name": "r²SCAN", "program": "The DFT code and BoltzTraP2 26.3.1", "known_error": "In our tests on 28 metals, its plasma frequencies missed the measured ones by 13% in the median and were mostly too high, most of all in the magnets Fe and FeSn, at 1.7 and 2.6 times the measured."}, "notes": ["BoltzTraP2 interpolated the bands from 660 irreducible k-points. The sums over the Fermi surface are at 300 K, without spin–orbit coupling. The plasma frequency is Drude's, unscreened. All electrons are taken to have one mean free path λ, which isn't calculated. Correlations that make electrons heavier are left out."], "values": {"plasma_frequency_eV": 4.25, "rms_fermi_velocity_1e5_m_per_s": 7.23, "resistivity_times_mean_free_path_1e-16_ohm_m2": 20.8, "lowest_plasma_frequency_eV": 3.6, "highest_plasma_frequency_eV": 4.76, "resistivity_times_mean_free_path_along_best_axis_1e-16_ohm_m2": 16.6, "resistivity_times_mean_free_path_along_worst_axis_1e-16_ohm_m2": 28.0}, "structure": {"cell": {"a": 7.361, "b": 4.397, "c": 7.717, "beta": 110.82}, "sites": [["Mg", "2e", 0.021, 0.25, 0.2197], ["Mg", "2e", 0.3301, 0.25, 0.9539], ["Mg", "2e", 0.6815, 0.25, 0.3877], ["Au", "2e", 0.0807, 0.25, 0.6176], ["Bi", "2e", 0.667, 0.25, 0.7865]], "relaxed_in": "r²SCAN", "starting_structure": "a calculated one from the Alexandria database"}, "ground_state": {"method": "r²SCAN", "program": "dft", "energy_above_hull_meV_per_atom": 94, "magnetic_order": "none"}, "notes_on_the_results": {"notes": ["The plasma frequency is 4.76 eV at 18° from a, 4.31 along b and 3.60 at 18° from the normal to the ab plane, with a root mean square of 4.25. On their own k-mesh, these sums have 0.31 states per eV and atom at the Fermi level.", "The resistivity times λ is 16.6 × 10⁻¹⁶ Ω m² at 15° from a, 20.9 along b and 28.0 at 15° from the normal to the ab plane, with a harmonic mean of 20.8."]}, "run_times": {"this_property": ["r²SCAN single point with band energies, 5 runs (10 atoms, 200 k-points): from 10 s (bands at 257 k-points) to 20 s (bands at 660 k-points) on 16 vCPUs (AMD EPYC), summing to 76 s.", "BoltzTraP2, band interpolation and Boltzmann transport, 3 runs (10 atoms, 4 bands): from 5 s (100 irreducible k-points) to 8 s (660 irreducible k-points) on 4 vCPUs (AMD EPYC), summing to 19 s.", "Together these used 22 vCPU-minutes."]}}